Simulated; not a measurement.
{"formula": "YCo4Al8", "space_group": "I4/mmm", "property": "orbital make-up of the electronic states", "method": {"name": "r²SCAN, with Löwdin's projections of the states", "program": "our DFT code", "known_error": "In our tests on 61 crystals, our DFT code and VASP agreed within 0.05 eV on a centre and 1 point on a share nine times in ten, but another choice of orbitals often changes a share by 10 to 60% of itself, and typically moves a centre by 0.1 eV, or by 0.3 for an early metal's d and 0.7 for a metal's p."}, "notes": ["Our DFT code projects the states on free atoms' orbitals, made orthogonal by Löwdin's method, and our own script averages over energy, so counts and shares are approximate.", "A shell's centre is the mean energy of the middle 80% of its filled states, over all its element's atoms, and its marks are the means around their 10% and 90% points. Its count includes its share of the bonds, so a formally empty shell has one too.", "Energies are from the Fermi level, and states are counted down to −12 eV, or −17 for Y 4d and Al 3p. A shell may have gaps between its marks, so its centre is a mean and needn't be a level. Weight in a distant band can pull a mark far out, and the centre too.", "Densities of states are of both spins, and are converged to about 5%, except beside narrow peaks and in dips. Those at the Fermi level are averaged over about 0.1 eV, so beside a steep edge they take in its tail.", "The rest of the states lies in shells that aren't named, such as most elements' outer s, or in no orbital, as between the atoms. Most metals' empty p shells aren't projected on, so their neighbours' counts and shares take in part of that weight.", "The d shell of Y is wide enough to take in part of the neighbours' states, so its weight in the filled states and at the Fermi level can be too high.", "The remaining notes are on the crystal's structure and ground state.", "r²SCAN puts the magnetic metals Cr, Fe and Co too low in energy beside many of their compounds, so one that has been made can seem unstable, most of all where that element is among its competing phases.", "r²SCAN can give a metal moments that are too large, or that the real one lacks, and can choose the wrong order."], "caution": "The crystal's structure or ground state is in some doubt; see the notes after the results.", "structure": {"cell": {"a": 8.576, "c": 4.983}, "sites": [["Y", "2a", 0, 0, 0], ["Co", "8f", 0.25, 0.25, 0.25], ["Al", "8i", 0.3433, 0, 0], ["Al", "8j", 0.2793, 0.5, 0]], "relaxed_in": "r²SCAN", "starting_structure": "a calculated one from the Alexandria database"}, "values": {"filled_shells": {"Y 4d": {"electrons_per_atom": 2.5, "centre_eV": -2.68, "lower_mark_eV": -6.4, "upper_mark_eV": -0.6}, "Co 3d": {"electrons_per_atom": 8.0, "centre_eV": -2.08, "lower_mark_eV": -3.8, "upper_mark_eV": -0.7}, "Al 3p": {"electrons_per_atom": 2.3, "centre_eV": -4.0, "lower_mark_eV": -8.2, "upper_mark_eV": -1.1}}, "states_at_the_fermi_level_per_eV_per_atom": 0.37, "mean_states_per_eV_per_atom_in_ranges_from_the_fermi_level": {"−1.5 to 0 eV": 0.69, "−0.3 to 0 eV": 0.51, "0 to 0.3 eV": 0.55, "0 to 1.5 eV": 0.41}, "shares_at_the_fermi_level_percent": {"Co 3d": 57, "Al 3p": 27, "Y 4d": 6, "the rest": 9}, "states_at_the_fermi_level_per_eV_per_atom_of_its_element": {"Y 4d": 0.3, "Co 3d": 0.68, "Al 3p": 0.16}}, "ground_state": {"method": "r²SCAN", "program": "our DFT code", "energy_above_hull_meV_per_atom": 47, "magnetic_order": "ferromagnetic", "kind_of_order_is_decided_in_this_method": false}, "notes_on_the_results": {"notes": ["Within 1.5 eV of the Fermi level the density of states, per eV and atom and averaged over about 0.1 eV, is highest (1.02) at −1.45 eV. Within 1.5 eV of the Fermi level it is lowest (0.29) at +1.20 eV.", "The remaining notes are on the crystal's structure and ground state.", "The magnetic order is undecided, since the lowest states are too close to rank with confidence."]}, "run_times": {"this_property": ["Our DFT code, r²SCAN single point with density of states (13 atoms, 8×8×8 k-mesh, 15×15×15 k-mesh for the density of states, spin-polarised): 59 s on 16 vCPUs (AMD EPYC)."]}}